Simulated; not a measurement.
{"formula": "La6Pt2AsSe3", "space_group": "C2/m", "property": "Bader charges", "method": {"name": "r²SCAN+rVV10, with Bader's analysis of the density", "program": "our DFT code", "known_error": "In our tests on over 100 crystals, our DFT code's and VASP's mean charges of an element differed by 0.01 e in the median, and by about 0.3 e at most, in perchlorates, where our DFT code's match a calculation with all the electrons."}, "notes": ["Sites are numbered by element in the order of the structure's list, and are given only where an element's atoms differ by 0.05 e or more.", "A Bader charge is not an oxidation state: in a salt it's usually smaller, and in an alloy it also counts how the atoms share the space.", "Our own script averages the atoms' charges, and gives any maximum of the density on a bond between two like atoms of a non-metal or metalloid to those atoms.", "Electrons between the atoms, as in an electride, count as an atom's unless the density has a maximum there.", "The values leave out spin–orbit coupling."], "values": {"mean_charges_e": {"La": 1.61, "Pt": -1.86, "As": -1.74, "Se": -1.4}, "charges_of_unlike_sites_e": {"La1": 1.62, "La2": 1.58, "La3": 1.63}, "mean_basin_volumes_Å3": {"La": 22.8, "Pt": 34.4, "As": 34.2, "Se": 33.9}}, "structure": {"cell": {"a": 19.009, "b": 4.24, "c": 8.792, "beta": 105.5}, "sites": [["La", "4i", 0.1667, 0, 0.0995], ["La", "4i", 0.171, 0, 0.5766], ["La", "4i", 0.4949, 0, 0.7517], ["Pt", "4i", 0.3319, 0, 0.6629], ["As", "2a", 0, 0, 0], ["Se", "2c", 0, 0, 0.5], ["Se", "4i", 0.3379, 0, 0.1616]], "relaxed_in": "r²SCAN+rVV10", "starting_structure": "a calculated one from the Alexandria database"}, "ground_state": {"method": "r²SCAN+rVV10", "program": "our DFT code", "energy_above_hull_meV_per_atom": 64, "magnetic_order": "none"}, "run_times": {"this_property": ["Our DFT code, r²SCAN+rVV10 single point with Bader charges (12 atoms, 288 k-points): 27 s on 16 vCPUs (AMD EPYC)."]}}